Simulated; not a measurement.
{"formula": "BaZrTe3", "space_group": "Pnma", "property": "refractive index and optical absorption", "method": {"name": "r²SCAN+rVV10 by independent particles, moved to HSE06's gap, without excitons, local fields, phonons or spin–orbit coupling", "program": "dft", "known_error": "In our tests on 54 crystals with direct gaps over 1.2 eV, it missed the refractive index measured below the gap by 3% on average, while Abbe numbers were about a quarter too high, and absorption near the edge was often only half the measured."}, "notes": ["If p, d or f levels of Te form a band edge, spin–orbit coupling mixes them, which can brighten a weak or forbidden transition, though not one that parity forbids.", "Coordinates of k are in the reciprocal axes of the conventional cell.", "The remaining notes are on the crystal's structure and ground state.", "The ground state's band edges weren't searched for again with spin–orbit coupling, so its gap with that may be too wide. The ground state's two gaps alone don't show whether spin–orbit coupling has inverted the bands."], "caution": "Some of these results are doubtful; see the notes after them.", "values": {"refractive_index_at_long_wavelengths": 3.96, "electronic_permittivity": 15.6, "refractive_index_at_589_nm": 3.99, "refractive_index_at_589_nm_by_polarisation": {"along a": 3.47, "along b": 4.74, "along c": 3.69}, "birefringence_at_long_wavelengths": 1.123, "birefringence_at_589_nm": 1.262, "abbe_number": null, "onset_of_direct_absorption_at_1_per_μm_eV": 0.35, "onset_above_band_gap_eV": 0.03, "onset_of_direct_absorption_at_10_per_μm_eV": 1.55, "direct_absorption_at_589_nm_per_μm": 28, "efficiency_of_an_ideal_solar_cell_0.5_μm_thick_by_direct_absorption_percent": 5.6}, "structure": {"cell": {"a": 9.717, "b": 4.301, "c": 16.042}, "sites": [["Ba", "4c", 0.0661, 0.25, 0.1742], ["Zr", "4c", 0.3377, 0.25, 0.9422], ["Te", "4c", 0.2121, 0.25, 0.7841], ["Te", "4c", 0.3368, 0.25, 0.5062], ["Te", "4c", 0.4719, 0.25, 0.1081]], "relaxed_in": "r²SCAN+rVV10", "starting_structure": "a calculated one from the Alexandria database"}, "ground_state": {"method": "r²SCAN+rVV10", "program": "dft", "energy_above_hull_meV_per_atom": 0, "magnetic_order": "none"}, "notes_on_the_results": {"notes": ["Every transition is moved up by 0.12 eV, which makes the least direct gap 0.35 eV, as in HSE06. The band gap in HSE06 is 0.31 eV, and without phonons nothing is absorbed between the two.", "The transition across r²SCAN+rVV10's least direct gap, at a point near k = (0.06, 0.06, 0.01), is weak: its Kane energy 2|p|²/m is 0.53 eV, as a mean over polarisations (0.06 along a, 1.5 along b and 0.00 along c). The first transition at that point whose mean Kane energy is 1 eV or more lies 1.38 eV higher.", "The polarisations' onsets lie close together: their spread, from where one reaches 1 per μm to where all do, is 0.06 eV.", "Up to 7 eV, the mean ε₂, smoothed by 0.1 eV, has peaks of 6.9 at 0.4 eV, 13 at 2.2 eV and 9.2 at 5.4 eV.", "Light of 589 nm lies above the direct gap, so the index there is the real part of a complex one, which we haven't tested and which can change fast with the wavelength. The mean index doesn't rise from 656 nm to 486, where it is 3.86 and 2.86, so it has no Abbe number.", "Sunlight (AM1.5G) offers 68.8 mA/cm² above the band gap of 0.31 eV, of which a film 500 nm thick on a mirror, with no reflection at its front, absorbs 67.3. With only the radiative loss of a perfect absorber with that gap, a film's efficiency would be 5.6%.", "Spin–orbit coupling, which is left out, narrows the least direct gap by 0.10 eV, and may move the onsets by as much. A solar cell's efficiency could be far from this one.", "Spin–orbit coupling may invert these bands, which would make this spectrum's edge false.", "The onsets share the error of HSE06's gap. In our tests on 27 semiconductors to which it gave under 1 eV, HSE06 missed the measured gap by 0.2 eV on average.", "The remaining notes are on the crystal's structure and ground state.", "In r²SCAN+rVV10, a gap as narrow as this crystal's is often half the real one, or less."]}, "run_times": {"this_property": ["HSE06 single point with band energies, 4 runs (20 atoms, 24 k-points): from 39 s to 1.7 min (both of those: bands at 4 k-points) on 32 vCPUs, summing to 5.2 min.", "r²SCAN+rVV10 single point with independent-particle optics (20 atoms, 60 k-points, 30-point k-mesh for the optics, 295 bands, k·p interpolation between the k-points): 87 s on 16 vCPUs (Intel Xeon).", "r²SCAN+rVV10 single point with independent-particle optics (20 atoms, 60 k-points, 1 k-point for the optics, 67 empty bands): 39 s on 16 vCPUs (Intel Xeon).", "Together these used 3.3 vCPU-hours."]}}